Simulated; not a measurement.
{"formula": "ScInF4", "space_group": "C2/c", "property": "point defect", "of": {"defect": "interstitial In"}, "method": {"name": "r²SCAN supercell at one k-point, searched from several starting structures in PBEsol, corrected for its size, and set against HSE06's band edges", "program": "VASP 6.6.1, with our DFT code for the band edges and the permittivity, and pydefect 0.10.1 for the correction"}, "notes": ["Charges from +1 to −1 were calculated, in a supercell of 60 atoms whose images lie 10.3 Å apart. There, at one mean-value k-point, away from Γ, VASP relaxed six defect structures with PBEsol, and then, with r²SCAN, the best at each charge that the defect held. A relaxation stops, often at its first step in the second functional, once it is predicted to gain under 4 meV more in the first or 8 meV in the second, and that gain is counted. One that runs out of steps may have up to 50 meV left. The size correction (after Kumagai and Oba) uses a static permittivity of 13 to 39 by axis.", "Each charge's spin was chosen at a k-point that splits degenerate levels, and in PBEsol unless another came close there, so a higher one may be the true one. Only its likeliest places were calculated, so a lower one may have been missed. Only the nearest neighbours are listed, so longer bonds may be left out.", "The remaining notes are on the crystal's structure and ground state.", "The gap of a halide in r²SCAN is typically 25 to 35% too narrow, by our tests."], "caution": "Some of these results are doubtful; see the notes after them.", "structure": {"cell": {"a": 13.426, "b": 5.235, "c": 5.733, "beta": 106.05}, "sites": [["Sc", "4c", 0.25, 0.25, 0], ["In", "4e", 0, 0.2521, 0.25], ["F", "8f", 0.1078, 0.1024, 0.9403], ["F", "8f", 0.2084, 0.4564, 0.6865]], "relaxed_in": "r²SCAN", "starting_structure": "a calculated one from the Alexandria database"}, "values": {"stable_charges": null, "transition_levels": null, "formation_energy_with_fermi_level_at_valence_band_top_eV": null, "formation_energy_with_fermi_level_in_mid_gap_eV": null}, "ground_state": {"method": "r²SCAN", "program": "our DFT code", "energy_above_hull_meV_per_atom": 16, "magnetic_order": "none"}, "notes_on_the_results": {"notes": ["The band edges are HSE06's, by our DFT code, 3.7 eV apart. Aligned by the mean electrostatic potential, HSE06's valence-band top lies 0.20 eV below r²SCAN's, and its conduction-band bottom 0.46 eV above r²SCAN's, whose gap is 3.00 eV with the supercell's settings. Unless it is said below, a deep level stays put while those edges move, so its depth changes by that edge's shift.", "The defect's levels aren't settled, since at a charge of −1 the whole cell rearranged. Started from the same rearrangement, the perfect supercell gains nothing that matters in PBEsol, so the rearrangement is the defect's own, and reaches too far for this cell.", "The study goes on without counting those runs of the defect, so none of the numbers below is settled. That leaves no calculated state at a charge of −1, though one there may be stable. It may lie far lower, so any formation energy below may be far too high, and any charge beyond those that were calculated is a guess. As the Fermi level rises through the gap, the defect's charge goes from +1 to 0. (+1/0) lies 2.82 eV above the valence-band top and 0.85 eV below the conduction-band bottom. A missing state could only deepen the donor level.", "At a charge of +1, it has 4 F at 2.44 to 2.62 Å and 1 In at 2.90 Å, and one In atom has moved 1.5 Å away from it. At a charge of 0, with one unpaired electron and 66% of the atoms' spin on five In, it has 4 F at 2.43 to 2.78 Å, and one In atom has moved 1.3 Å away from it.", "Formation energy, not settled: 1.71 eV with the Fermi level in mid-gap (−0.13 eV at the valence-band top and 2.70 eV at the conduction-band bottom), under the conditions of growth that favour the defect most, with a chemical potential, counted from the element at 0 K, of 0.00 eV for In, in equilibrium with elemental In. Where the energy is below zero, the defect would form until it had moved the Fermi level. These energies put the crystal 16 meV per atom above its competing phases of other formulas, which is within the functional's error, so it is taken as level with them, which narrows the chemical potentials' range or fixes them.", "At a charge of 0 the defect can capture a hole from the valence-band top, which frees 2.82 eV. Its luminescence isn't settled, since its levels aren't, so these numbers are only for information. The atoms then move, by 10.6 amu^½ Å in mass-weighted distance, and give 1.00 eV to phonons, so the emission peaks at 1.83 eV. Of that relaxation, 0.45 eV is the correction for the cell's size, mostly for the ions' polarisation beyond it. The motion and its forces are only those within the cell. By the forces that set off that motion, the phonons' mean energy is 27 meV, and so the Huang–Rhys factor is 37. That makes the band 0.38 eV wide at half its height in the cold, and 0.56 eV at 300 K. The two states' parabolas cross 0.84 eV up, which is the classical barrier to capture without light. Any error in HSE06's gap passes into these energies.", "At a charge of −1 at least one starting structure didn't settle, or rearranged the whole cell, and is left out.", "These further numbers aren't settled. A state at a charge of −1 isn't counted, since the whole cell rearranged. If it is counted, then by r²SCAN's own states, at +1, 0 and −1, (+1/−1) lies 1.48 eV below the conduction-band bottom."], "on_the_method": {"known_error": "This sort of defect wasn't checked systematically, but donors' levels deeper than 0.1 eV were 0.4 eV from measured ones on average, and anion vacancies' 0.6 eV; formation energies were 0.5 eV off for Schottky and Frenkel pairs, nearly all in halides, and a like calculation of neutral oxygen vacancies was 0.8 eV off."}}, "run_times": {"this_property": ["Our DFT code, r²SCAN single point (12 atoms, 48 k-points): 6 s on 4 vCPUs (AMD EPYC).", "Our DFT code, HSE06 single point with band energies (12 atoms, 48 k-points, bands at 2 k-points): 67 s on 16 vCPUs (AMD EPYC).", "Our DFT code, r²SCAN single point with band energies (12 atoms, 100 k-points, bands at 4 k-points): 9 s on 4 vCPUs (AMD EPYC).", "Our DFT code, r²SCAN DFPT Γ-point phonons, permittivity and Born charges with their ground state (12 atoms, 75 k-points, further k-points of its own for the field's response): 51 s on 16 vCPUs (AMD EPYC).", "pydefect, finite-size charge corrections, 9 runs: 2 to 3 s each on 4 vCPUs, summing to 19 s.", "Its runs, timed or not, include those on the perfect crystal, and any on an element, but not those behind its hull of competing phases."]}}